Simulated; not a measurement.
{"formula": "AgICl", "space_group": "C2/m", "property": "optical response and colour of a metal", "method": {"name": "r²SCAN+rVV10", "program": "dft", "known_error": "In our tests on 21 metals, its reflectance near 633 nm missed the measured one by 4 percentage points in the median, but by 19 to 28 in copper, TiN and AuAl₂, and in an earlier test by 38 in VN."}, "notes": ["The spectrum is that of independent particles, without local fields or spin–orbit coupling. The free electrons' damping isn't calculated, but taken as 0.1 eV. The transitions between bands are smeared by 0.1 eV, and their lifetimes, which would smooth peaks and dips, are left out.", "r²SCAN+rVV10 puts the filled d bands of Ag too high, so any transitions from them begin too low, in a true metal by some tenths of an eV."], "caution": "The crystal's structure or ground state is in some doubt; see the notes after the results.", "structure": {"cell": {"a": 12.07, "b": 3.919, "c": 7.197, "beta": 89.81}, "sites": [["Ag", "4i", 0.2458, 0, 0.2703], ["I", "4i", 0.3959, 0, 0.874], ["Cl", "4i", 0.1377, 0, 0.6283]], "relaxed_in": "r²SCAN+rVV10", "starting_structure": "a calculated one from the Alexandria database"}, "values": {"unscreened_plasma_energy_of_free_electrons_eV": null, "polarisation_of_plasmon_and_onset": "none, as they are those of the mean ε", "lowest_plasmon_eV": null, "interband_onset_eV": null, "reflectance_percent": {"450 nm": 30, "550 nm": 40, "633 nm": 47, "650 nm": 47}, "permittivity_at_633_nm": {"ε1": -5.1, "ε2": 3.5}, "interband_ε2": {"0.5 eV": 20, "0.75 eV": 22, "1 eV": 15, "1.25 eV": 19, "1.5 eV": 21, "2 eV": 2.9, "3 eV": 0.54, "5 eV": 1.6}, "plasmonic_quality_−ε1/ε2_at_633_nm": 1.5, "colour_CIELAB": {"L*": 70, "a*": 2, "b*": 13, "C*": 13}, "sunlight_absorbed_by_an_opaque_piece_percent": 60, "daylight_through_a_10_nm_film_percent": 70, "width_of_hyperbolic_range_eV": 1.41, "absorption_of_a_small_sphere_in_water_um2_per_um3": {"400 to 700 nm": 32, "700 to 1350 nm": 5.7}, "mean_interband_ε2_from_800_to_2500_nm": 19}, "ground_state": {"method": "r²SCAN+rVV10", "program": "dft", "energy_above_hull_meV_per_atom": null, "magnetic_order": "none"}, "notes_on_the_results": {"notes": ["A reflectance is a flat surface's at normal incidence, and the colour is that of its mirror reflection in daylight. They and ε are means over polarisations. The film is free-standing, and the sunlight is AM1.5G. The sphere is far smaller than the wavelength, and a value for a range is a mean over photon energy.", "The crystal is so anisotropic that the film is calculated from the whole tensor of ε, and not from its mean. The film's value is the daylight that passes through flat grains which are much wider than the wavelength, averaged over all their orientations, for unpolarised light that falls face on. A single crystal 10 nm thick would pass 48 to 86%, depending on its orientation. A film whose grains are far smaller than its thickness would pass 67%, by Bruggeman's effective medium. We haven't tested either model of the grains against a measured film, and grains of a size between them can give a value outside both.", "In this method it is a semimetal, whose few free carriers depend on how the Fermi level is smeared. Their plasma energy comes out about 0.4 eV (0.5 along b, 0.3 at 27° from a and 0.2 at 27° from c), which is too rough to count as a value, and the plasmon gets none either.", "Up to 8 eV, the mean ε₂ of the transitions between bands has local peaks of 25 at 0.8 eV, 22 at 1.4 eV, 0.92 at 3.9 eV and 6.5 at 7.1 eV. It is already over 1 at 0.3 eV, the lowest energy that is looked at, so no onset is given. But it falls under 1 higher up. Counting only energies below 5 eV, it stays there longest from 2.55 eV, and that stretch ends at 4.77 eV.", "At 633 nm, by axis, ε is −16 + 6.0i at 33° from a, −2.7 + 4.0i along b and 3.7 + 0.37i at 34° from c. Depending on the polarisation, the reflectance runs from 10 to 85%, a contrast of 75 points.", "Between 0.5 and 5 eV, a small sphere of it in water absorbs with its most prominent peak at 2.67 eV, where its cross-section for each volume is 88 μm² per μm³ and ε is −3.4 + 1.2i for the polarisation that absorbs most. The sphere's plasmon needs ε₁ near −3.5 and a small ε₂.", "From 1.70 eV to 3.11 eV the crystal is hyperbolic: ε₁ is negative for one polarisation and positive for another, and in both larger in size than ε₂. The loss matters least at 2.48 eV, where ε is −5.5 + 1.5i at 33° from a and 4.0 + 0.21i at 33° from c. Its lower end is set by the negative ε₁, and just beyond it ε is −24 + 24i at 33° from a. Its upper end is set by the negative ε₁, and just beyond it ε is −0.31 + 0.33i at 33° from a.", "The remaining notes are on the crystal's structure and ground state.", "The crystal's strongest bonds, judged by their lengths, formed layers before its relaxation, and now form a three-dimensional network.", "The ground state's bands, in r²SCAN+rVV10, touch or overlap only slightly, and that functional can close a real gap.", "Spin–orbit coupling takes the ground state's density of states at the Fermi level from 0.16 to 0.21 per eV per atom."]}, "run_times": {"this_property": ["r²SCAN+rVV10 single point with independent-particle optics (6 atoms, 384 k-points, 90 bands, k·p interpolation between the k-points): 2.0 min on 4 vCPUs (Intel Xeon)."]}}